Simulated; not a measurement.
{"material": "amorphous Tb₁O₀.₉₁N₀.₃₉ on GaAs", "family": "amorphous insulators on silicon, germanium and other cubic channels", "design": {"channel": "GaAs", "host": "Tb", "guest": null, "share": 0.5, "nitrogen": 0.3}, "what": "one periodic stack of amorphous Tb₁O₀.₉₁N₀.₃₉ and GaAs(001), with two interfaces", "formula": "Ga48Tb54As40N24O57", "method": "A stack is periodic, with two abrupt interfaces on GaAs(001), and has no native oxide, interlayer, hydrogen or fixed charge. Both of the channel's faces end in Ga. The insulator has just enough extra anions to take the electrons of the faces' cut bonds. The insulator was melted and quenched between the faces by the learned potential PET-MAD, with every mass set to 25 u, under restraints that keep the channel whole, its back bonds free of anions, the anions apart and the film unpolarised. Then r²SCAN relaxed it for up to about eight steps at one k-point, with the channel's inner planes held, and lined up the two sides by the potentials at their atoms. The insulator's edges are medians over 6 cells of the glass alone, which PET-MAD quenched and r²SCAN relaxed. They are from PBE0 with 1/ε∞ of exact exchange, in one snapshot of PET-MAD's zero-point and 300 K vibrations. The channel's edges are HSE06's at r²SCAN's lattice, with the valence edge raised as spin–orbit coupling raises r²SCAN's. The code is our DFT code, but for the channel's lattice and spin–orbit shift and the glass's ε∞, which are VASP's.", "check_against_measurements": {"summary": "This method failed its check, against internal photoemission from one group on 12 channels and photoemission from seven groups on silicon. Between channels, a change in the insulator's conduction edge over the channel's valence edge was 0.68 eV off (root mean square), where 0.5 was allowed and predicting no change gives 0.70. A change of insulator was 0.69 eV off for electrons, against 0.64, and 0.87 for holes, against 0.92. Without silica, both were about twice as far off as predicting no change. Against internal photoemission, the conduction edges of insulators other than silica lay 0.5 eV too low on silicon, on average, and 0.5 eV too high on germanium. Barriers for holes were 0.7 eV too high on average, and Al₂O₃'s and HfO₂'s on silicon 0.9 to 2.3 eV too high. Nine of the alloy channels weren't compared, SiGe among them. The channel's gap, which the barrier for electrons subtracts, is unchecked, as are the density, the permittivity and the bonds.", "properties": {}}, "known_limit": "Where our DFT code holds a lanthanide's 4f shell in the core, it uses pslibrary's PAW files with an added f projector. That projector was set by agreement with VASP, so a repeat in VASP isn't wholly independent.", "caveats": ["The potential feels no long-range field, and it sets where the ions near the interface end up, and so the interface's dipole. Melting eight pairs again in r²SCAN moved their mean barriers by up to 0.7 eV, and the standard errors leave that out.", "A stack has a gap if r²SCAN gives it over 0.3 eV at its one k-point. The others are averaged in, and the mean is unsound if they are the majority.", "The learned potential treated Tb as Y. DFT has Tb with its 4f shell in the core, so the edges leave out any 4f levels.", "By our own rule, a cell is partly crystallised if its cations' strongest Bragg peak is over half a perfect crystal's. Glassy ones have 0.15 to 0.4 of it, and some lie between.", "The hybrid's gaps of these glasses can miss those of real films by about 2 eV either way. Silica's is 9.9 eV against a measured 8.9 (Afanas'ev and Stesmans, 2000)."], "this_stack": {"electron_barrier_ev": 1.076, "hole_barrier_ev": 0.89, "r2scan_gap_at_one_k_point_ev": 1.429}, "mean_of_all_stacks": {"electron_barrier_ev": 1.064, "hole_barrier_ev": 0.901, "percent_with_a_gap": 80.0}, "partly_crystallised": false, "strongest_bragg_peak_of_the_cations": 0.374, "mean_atom_of_the_channel_faces": {"bonds_to_insulator_anions": 1.938, "bonds_to_insulator_cations": 0.062, "bonds_along_the_face": 0.0, "share_with_under_four_bonds": 0.125}, "largest_force_left_ev_angstrom": 0.113, "quench_ps": 13.8, "structure_from_learned_potential": {"lattice_angstrom": [[11.336, 0.0, 0.0], [0.0, 11.336, 0.0], [0.0, 0.0, 32.272]], "sites_fractional": [["Ga", 0.0245, 0.018, 0.459], ["Ga", 0.2257, 0.2241, 0.4416], ["Ga", 0.0384, 0.5513, 0.4424], ["Ga", 0.2541, 0.7586, 0.4407], ["Ga", 0.4638, 0.9894, 0.4448], ["Ga", 0.7117, 0.1829, 0.452], ["Ga", 0.5487, 0.5362, 0.4383], ["Ga", 0.7312, 0.7334, 0.4205], ["As", 0.1246, 0.3833, 0.4003], ["As", 0.3639, 0.1207, 0.395], ["As", 0.1214, 0.8841, 0.3996], ["As", 0.3818, 0.626, 0.3986], ["As", 0.6327, 0.3654, 0.3996], ["As", 0.8753, 0.1144, 0.4061], ["As", 0.6118, 0.8872, 0.3947], ["As", 0.8914, 0.6283, 0.3919], ["Ga", 0.9956, 0.2534, 0.3558], ["Ga", 0.2449, 0.996, 0.3514], ["Ga", 0.0093, 0.7612, 0.3505], ["Ga", 0.253, 0.4985, 0.3532], ["Ga", 0.4977, 0.2512, 0.3531], ["Ga", 0.752, 0.0044, 0.3531], ["Ga", 0.4976, 0.75, 0.3509], ["Ga", 0.7508, 0.495, 0.3518], ["As", 0.125, 0.125, 0.3074], ["As", 0.375, 0.375, 0.3074], ["As", 0.125, 0.625, 0.3074], ["As", 0.375, 0.875, 0.3074], ["As", 0.625, 0.125, 0.3074], ["As", 0.875, 0.375, 0.3074], ["As", 0.625, 0.625, 0.3074], ["As", 0.875, 0.875, 0.3074], ["Ga", 0.0, 0.0, 0.2635], ["Ga", 0.25, 0.25, 0.2635], ["Ga", 0.0, 0.5, 0.2635], ["Ga", 0.25, 0.75, 0.2635], ["Ga", 0.5, 0.0, 0.2635], ["Ga", 0.75, 0.25, 0.2635], ["Ga", 0.5, 0.5, 0.2635], ["Ga", 0.75, 0.75, 0.2635], ["As", 0.125, 0.375, 0.2195], ["As", 0.375, 0.125, 0.2195], ["As", 0.125, 0.875, 0.2195], ["As", 0.375, 0.625, 0.2195], ["As", 0.625, 0.375, 0.2195], ["As", 0.875, 0.125, 0.2195], ["As", 0.625, 0.875, 0.2195], ["As", 0.875, 0.625, 0.2195], ["Ga", 0.0, 0.25, 0.1756], ["Ga", 0.25, 0.0, 0.1756], ["Ga", 0.0, 0.75, 0.1756], ["Ga", 0.25, 0.5, 0.1756], ["Ga", 0.5, 0.25, 0.1756], ["Ga", 0.75, 0.0, 0.1756], ["Ga", 0.5, 0.75, 0.1756], ["Ga", 0.75, 0.5, 0.1756], ["As", 0.125, 0.125, 0.1317], ["As", 0.375, 0.375, 0.1317], ["As", 0.125, 0.625, 0.1317], ["As", 0.375, 0.875, 0.1317], ["As", 0.625, 0.125, 0.1317], ["As", 0.875, 0.375, 0.1317], ["As", 0.625, 0.625, 0.1317], ["As", 0.875, 0.875, 0.1317], ["Ga", 0.0044, 0.9945, 0.0871], ["Ga", 0.2536, 0.2503, 0.088], ["Ga", 0.0007, 0.5033, 0.0873], ["Ga", 0.255, 0.7387, 0.0851], ["Ga", 0.5009, 0.9979, 0.0874], ["Ga", 0.7499, 0.254, 0.0878], ["Ga", 0.4946, 0.5053, 0.086], ["Ga", 0.7463, 0.75, 0.0869], ["As", 0.1392, 0.3835, 0.0405], ["As", 0.3815, 0.1284, 0.0445], ["As", 0.1321, 0.874, 0.0388], ["As", 0.3819, 0.6268, 0.0372], ["As", 0.626, 0.3788, 0.0434], ["As", 0.8752, 0.1235, 0.044], ["As", 0.6207, 0.8771, 0.0398], ["As", 0.8848, 0.6411, 0.0433], ["Ga", 0.0484, 0.2103, 0.0147], ["Ga", 0.2699, 0.0021, 0.9979], ["Ga", 0.9693, 0.8013, 0.9936], ["Ga", 0.293, 0.468, 0.989], ["Ga", 0.5089, 0.2439, 0.9978], ["Ga", 0.7451, 0.0073, 0.9965], ["Ga", 0.4948, 0.8228, 0.9788], ["Ga", 0.7647, 0.5033, 0.0053], ["O", 0.9792, 0.6944, 0.9468], ["Tb", 0.4476, 0.756, 0.6147], ["Tb", 0.1979, 0.8945, 0.5288], ["N", 0.6348, 0.1358, 0.9718], ["N", 0.4933, 0.967, 0.6295], ["O", 0.8365, 0.3374, 0.8314], ["O", 0.5899, 0.2963, 0.6378], ["O", 0.1876, 0.567, 0.6974], ["O", 0.9289, 0.5271, 0.7386], ["O", 0.8469, 0.8615, 0.584], ["O", 0.2953, 0.3371, 0.8638], ["Tb", 0.0559, 0.2842, 0.6063], ["Tb", 0.9451, 0.4542, 0.6701], ["N", 0.2684, 0.2824, 0.6108], ["Tb", 0.8155, 0.8178, 0.5197], ["O", 0.8559, 0.2364, 0.7319], ["O", 0.418, 0.1937, 0.804], ["Tb", 0.8106, 0.1369, 0.842], ["O", 0.1209, 0.8735, 0.9186], ["Tb", 0.5025, 0.7387, 0.8832], ["Tb", 0.2729, 0.2239, 0.541], ["O", 0.4332, 0.6636, 0.5565], ["N", 0.3655, 0.9215, 0.958], ["Tb", 0.3638, 0.6582, 0.7062], ["O", 0.1156, 0.5537, 0.8341], ["Tb", 0.2706, 0.9569, 0.883], ["N", 0.9818, 0.9348, 0.5075], ["Tb", 0.1193, 0.5549, 0.7631], ["Tb", 0.7671, 0.2606, 0.9421], ["Tb", 0.0534, 0.7065, 0.8753], ["O", 0.6495, 0.3634, 0.721], ["Tb", 0.538, 0.0419, 0.5393], ["Tb", 0.4812, 0.2523, 0.741], ["O", 0.3829, 0.1278, 0.8965], ["O", 0.7221, 0.9658, 0.8154], ["Tb", 0.1215, 0.6843, 0.6379], ["Tb", 0.8202, 0.6847, 0.7138], ["Tb", 0.5411, 0.0374, 0.8108], ["O", 0.1396, 0.7464, 0.7725], ["O", 0.3157, 0.032, 0.5507], ["O", 0.8633, 0.3966, 0.9769], ["Tb", 0.8178, 0.6628, 0.6097], ["O", 0.1163, 0.3652, 0.5402], ["N", 0.4854, 0.255, 0.5518], ["O", 0.8556, 0.3051, 0.6366], ["O", 0.3246, 0.2957, 0.4796], ["O", 0.913, 0.2418, 0.5551], ["N", 0.7627, 0.0071, 0.678], ["Tb", 0.4976, 0.3014, 0.8584], ["O", 0.1503, 0.7395, 0.5692], ["Tb", 0.7336, 0.2163, 0.6778], ["N", 0.3887, 0.1291, 0.6951], ["Tb", 0.5279, 0.9798, 0.7005], ["N", 0.1172, 0.1487, 0.478], ["O", 0.9172, 0.5394, 0.8855], ["Tb", 0.586, 0.4902, 0.6718], ["Tb", 0.0121, 0.4911, 0.9459], ["O", 0.7039, 0.7052, 0.8741], ["O", 0.9504, 0.4852, 0.4865], ["Tb", 0.5379, 0.0423, 0.9206], ["O", 0.7254, 0.5902, 0.7944], ["O", 0.4149, 0.4331, 0.7205], ["O", 0.8626, 0.6427, 0.5406], ["Tb", 0.4352, 0.1703, 0.6251], ["O", 0.523, 0.4961, 0.4958], ["Tb", 0.9541, 0.9496, 0.6631], ["O", 0.4515, 0.8938, 0.8446], ["Tb", 0.3102, 0.8013, 0.7981], ["N", 0.0263, 0.5209, 0.6113], ["O", 0.7356, 0.306, 0.4944], ["N", 0.4031, 0.3481, 0.9659], ["N", 0.1144, 0.3115, 0.7895], ["O", 0.1427, 0.6519, 0.4708], ["O", 0.6406, 0.7383, 0.6236], ["O", 0.6022, 0.3785, 0.8074], ["Tb", 0.0454, 0.2078, 0.735], ["O", 0.0618, 0.336, 0.9119], ["N", 0.8643, 0.912, 0.9672], ["Tb", 0.7869, 0.3933, 0.7668], ["Tb", 0.7169, 0.28, 0.577], ["Tb", 0.254, 0.7314, 0.9464], ["Tb", 0.5297, 0.536, 0.7755], ["Tb", 0.7729, 0.7467, 0.9352], ["O", 0.1465, 0.1128, 0.8846], ["N", 0.5727, 0.1029, 0.4725], ["O", 0.9384, 0.0807, 0.7944], ["N", 0.4974, 0.5373, 0.8715], ["O", 0.6698, 0.4788, 0.5691], ["N", 0.0767, 0.0068, 0.7167], ["Tb", 0.2948, 0.5356, 0.8652], ["Tb", 0.7485, 0.5073, 0.5068], ["O", 0.9509, 0.8233, 0.8409], ["N", 0.9423, 0.7452, 0.6627], ["N", 0.4174, 0.5562, 0.6401], ["N", 0.6094, 0.0962, 0.7486], ["O", 0.2852, 0.7903, 0.6606], ["Tb", 0.4735, 0.4769, 0.5728], ["Tb", 0.6853, 0.9321, 0.6173], ["O", 0.6934, 0.5892, 0.9625], ["O", 0.7725, 0.5503, 0.6657], ["O", 0.6195, 0.8571, 0.5287], ["O", 0.0898, 0.3226, 0.6803], ["Tb", 0.0145, 0.0305, 0.9283], ["Tb", 0.7815, 0.7834, 0.8166], ["Tb", 0.7942, 0.0276, 0.7491], ["O", 0.6169, 0.138, 0.8646], ["O", 0.2142, 0.9729, 0.8146], ["Tb", 0.2754, 0.4025, 0.6675], ["O", 0.1378, 0.122, 0.9758], ["N", 0.2195, 0.5319, 0.9398], ["O", 0.5677, 0.6371, 0.7194], ["Tb", 0.2298, 0.1843, 0.8224], ["O", 0.6491, 0.37, 0.9071], ["O", 0.605, 0.8593, 0.9327], ["Tb", 0.9081, 0.0491, 0.563], ["Tb", 0.5094, 0.2999, 0.4868], ["Tb", 0.0427, 0.9145, 0.7809], ["O", 0.3529, 0.6152, 0.7818], ["Tb", 0.9871, 0.2957, 0.4977], ["Tb", 0.0627, 0.5688, 0.5436], ["Tb", 0.0202, 0.3872, 0.8482], ["O", 0.3859, 0.8671, 0.7366], ["O", 0.8656, 0.1344, 0.9051], ["O", 0.8568, 0.8363, 0.7556], ["N", 0.7077, 0.0849, 0.5729], ["Tb", 0.5023, 0.7318, 0.5011], ["Tb", 0.26, 0.969, 0.6936], ["Tb", 0.2413, 0.2579, 0.923], ["Tb", 0.7206, 0.5031, 0.8596], ["N", 0.3571, 0.8608, 0.4761], ["Tb", 0.5262, 0.4995, 0.9409], ["N", 0.2792, 0.7363, 0.876], ["O", 0.0232, 0.0749, 0.6147], ["O", 0.4511, 0.6863, 0.9475], ["N", 0.665, 0.6496, 0.4637]]}, "structure_after_r2scan": {"lattice_angstrom": [[11.336, 0.0, 0.0], [0.0, 11.336, 0.0], [0.0, 0.0, 32.272]], "sites_fractional": [["Ga", 0.023, 0.0127, 0.4572], ["Ga", 0.2231, 0.222, 0.4407], ["Ga", 0.0384, 0.547, 0.4415], ["Ga", 0.2549, 0.7541, 0.4384], ["Ga", 0.463, 0.9817, 0.4438], ["Ga", 0.7101, 0.1777, 0.4504], ["Ga", 0.5491, 0.5282, 0.4375], ["Ga", 0.7282, 0.7269, 0.4189], ["As", 0.1254, 0.3813, 0.3991], ["As", 0.3632, 0.1179, 0.395], ["As", 0.1221, 0.8818, 0.3987], ["As", 0.3835, 0.6211, 0.3977], ["As", 0.6332, 0.3609, 0.3983], ["As", 0.8743, 0.1106, 0.4048], ["As", 0.6121, 0.884, 0.3939], ["As", 0.8916, 0.6258, 0.391], ["Ga", 0.9941, 0.2516, 0.3562], ["Ga", 0.2445, 0.9955, 0.3511], ["Ga", 0.0084, 0.7604, 0.3504], ["Ga", 0.2522, 0.4975, 0.3528], ["Ga", 0.4955, 0.2485, 0.3532], ["Ga", 0.7516, 0.0027, 0.3527], ["Ga", 0.4967, 0.7481, 0.3506], ["Ga", 0.7499, 0.4927, 0.3519], ["As", 0.125, 0.125, 0.3074], ["As", 0.375, 0.375, 0.3074], ["As", 0.125, 0.625, 0.3074], ["As", 0.375, 0.875, 0.3074], ["As", 0.625, 0.125, 0.3074], ["As", 0.875, 0.375, 0.3074], ["As", 0.625, 0.625, 0.3074], ["As", 0.875, 0.875, 0.3074], ["Ga", 0.0, 0.0, 0.2635], ["Ga", 0.25, 0.25, 0.2635], ["Ga", 0.0, 0.5, 0.2635], ["Ga", 0.25, 0.75, 0.2635], ["Ga", 0.5, 0.0, 0.2635], ["Ga", 0.75, 0.25, 0.2635], ["Ga", 0.5, 0.5, 0.2635], ["Ga", 0.75, 0.75, 0.2635], ["As", 0.125, 0.375, 0.2195], ["As", 0.375, 0.125, 0.2195], ["As", 0.125, 0.875, 0.2195], ["As", 0.375, 0.625, 0.2195], ["As", 0.625, 0.375, 0.2195], ["As", 0.875, 0.125, 0.2195], ["As", 0.625, 0.875, 0.2195], ["As", 0.875, 0.625, 0.2195], ["Ga", 0.0, 0.25, 0.1756], ["Ga", 0.25, 0.0, 0.1756], ["Ga", 0.0, 0.75, 0.1756], ["Ga", 0.25, 0.5, 0.1756], ["Ga", 0.5, 0.25, 0.1756], ["Ga", 0.75, 0.0, 0.1756], ["Ga", 0.5, 0.75, 0.1756], ["Ga", 0.75, 0.5, 0.1756], ["As", 0.125, 0.125, 0.1317], ["As", 0.375, 0.375, 0.1317], ["As", 0.125, 0.625, 0.1317], ["As", 0.375, 0.875, 0.1317], ["As", 0.625, 0.125, 0.1317], ["As", 0.875, 0.375, 0.1317], ["As", 0.625, 0.625, 0.1317], ["As", 0.875, 0.875, 0.1317], ["Ga", 0.004, 0.995, 0.0873], ["Ga", 0.2542, 0.2494, 0.0884], ["Ga", 0.0012, 0.503, 0.0873], ["Ga", 0.2542, 0.7394, 0.085], ["Ga", 0.5011, 0.9975, 0.0877], ["Ga", 0.7503, 0.2537, 0.0878], ["Ga", 0.4948, 0.5055, 0.0863], ["Ga", 0.7455, 0.7511, 0.087], ["As", 0.1404, 0.3833, 0.0411], ["As", 0.381, 0.1275, 0.045], ["As", 0.1302, 0.874, 0.0391], ["As", 0.3813, 0.6264, 0.0376], ["As", 0.6243, 0.3775, 0.0441], ["As", 0.8746, 0.123, 0.0439], ["As", 0.6198, 0.8763, 0.0403], ["As", 0.8846, 0.6411, 0.0439], ["Ga", 0.0491, 0.2105, 0.0148], ["Ga", 0.2701, 0.0004, 0.9989], ["Ga", 0.9661, 0.801, 0.9945], ["Ga", 0.2918, 0.4656, 0.9896], ["Ga", 0.5088, 0.2422, 0.9983], ["Ga", 0.7439, 0.0062, 0.997], ["Ga", 0.4931, 0.8185, 0.98], ["Ga", 0.7636, 0.5024, 0.0066], ["O", 0.981, 0.696, 0.9478], ["Tb", 0.4438, 0.7488, 0.6133], ["Tb", 0.1943, 0.8849, 0.5262], ["N", 0.6333, 0.1344, 0.9726], ["N", 0.4901, 0.9615, 0.6293], ["O", 0.8338, 0.3375, 0.8327], ["O", 0.5857, 0.2955, 0.6373], ["O", 0.1831, 0.5627, 0.6963], ["O", 0.9313, 0.5243, 0.7389], ["O", 0.8422, 0.8521, 0.582], ["O", 0.2895, 0.3334, 0.8655], ["Tb", 0.0546, 0.2749, 0.6064], ["Tb", 0.9443, 0.4471, 0.6701], ["N", 0.2686, 0.2783, 0.6098], ["Tb", 0.8123, 0.8083, 0.5178], ["O", 0.8544, 0.238, 0.7312], ["O", 0.4145, 0.1946, 0.8048], ["Tb", 0.807, 0.137, 0.8424], ["O", 0.1194, 0.8739, 0.9189], ["Tb", 0.4999, 0.736, 0.884], ["Tb", 0.2713, 0.2162, 0.5407], ["O", 0.4309, 0.6534, 0.5549], ["N", 0.3658, 0.9195, 0.9593], ["Tb", 0.3597, 0.6559, 0.7054], ["O", 0.1121, 0.5529, 0.8363], ["Tb", 0.2691, 0.9566, 0.8828], ["N", 0.9783, 0.9278, 0.505], ["Tb", 0.1242, 0.5452, 0.7645], ["Tb", 0.7673, 0.2596, 0.9431], ["Tb", 0.0515, 0.7078, 0.8763], ["O", 0.6445, 0.3669, 0.7225], ["Tb", 0.5364, 0.0341, 0.5389], ["Tb", 0.4768, 0.2496, 0.7415], ["O", 0.3807, 0.1266, 0.8982], ["O", 0.7186, 0.9653, 0.8153], ["Tb", 0.1187, 0.6796, 0.6373], ["Tb", 0.8263, 0.6808, 0.7141], ["Tb", 0.5363, 0.0364, 0.8115], ["O", 0.1347, 0.7418, 0.775], ["O", 0.3106, 0.0231, 0.5486], ["O", 0.8621, 0.3946, 0.9792], ["Tb", 0.817, 0.6577, 0.609], ["O", 0.1111, 0.3569, 0.54], ["N", 0.4814, 0.2443, 0.5505], ["O", 0.8512, 0.2985, 0.6365], ["O", 0.3212, 0.2925, 0.4786], ["O", 0.9112, 0.2319, 0.5552], ["N", 0.761, 0.0061, 0.6781], ["Tb", 0.4937, 0.3006, 0.8601], ["O", 0.1473, 0.7319, 0.5676], ["Tb", 0.7274, 0.2151, 0.6788], ["N", 0.3887, 0.1262, 0.6951], ["Tb", 0.524, 0.9759, 0.7012], ["N", 0.1141, 0.1432, 0.4753], ["O", 0.9137, 0.5398, 0.8877], ["Tb", 0.5853, 0.4912, 0.671], ["Tb", 0.008, 0.4923, 0.948], ["O", 0.6989, 0.7022, 0.8737], ["O", 0.9507, 0.4791, 0.4846], ["Tb", 0.537, 0.0388, 0.9218], ["O", 0.7237, 0.5883, 0.7935], ["O", 0.4122, 0.4325, 0.72], ["O", 0.861, 0.6331, 0.5394], ["Tb", 0.4344, 0.1654, 0.6247], ["O", 0.524, 0.4882, 0.4943], ["Tb", 0.9534, 0.9478, 0.6644], ["O", 0.4479, 0.89, 0.8445], ["Tb", 0.3074, 0.7971, 0.7984], ["N", 0.0217, 0.5166, 0.6109], ["O", 0.7412, 0.2968, 0.4924], ["N", 0.4019, 0.345, 0.9666], ["N", 0.1134, 0.318, 0.7893], ["O", 0.1443, 0.6503, 0.4676], ["O", 0.6372, 0.7294, 0.6226], ["O", 0.6018, 0.3779, 0.8094], ["Tb", 0.0438, 0.2059, 0.7355], ["O", 0.0559, 0.3337, 0.9146], ["N", 0.8613, 0.9105, 0.9678], ["Tb", 0.7866, 0.3946, 0.7674], ["Tb", 0.7195, 0.2732, 0.5777], ["Tb", 0.2501, 0.7331, 0.9478], ["Tb", 0.5251, 0.5293, 0.7732], ["Tb", 0.7736, 0.7428, 0.9345], ["O", 0.1434, 0.1127, 0.8852], ["N", 0.5726, 0.0953, 0.4709], ["O", 0.9383, 0.0839, 0.7947], ["N", 0.4938, 0.5323, 0.8734], ["O", 0.6665, 0.4705, 0.568], ["N", 0.0766, 0.0055, 0.7173], ["Tb", 0.2896, 0.5326, 0.8688], ["Tb", 0.7457, 0.4988, 0.5055], ["O", 0.9453, 0.8238, 0.8421], ["N", 0.9419, 0.7444, 0.662], ["N", 0.4127, 0.5517, 0.6389], ["N", 0.6073, 0.0962, 0.7486], ["O", 0.2821, 0.787, 0.6595], ["Tb", 0.4701, 0.4671, 0.5731], ["Tb", 0.6827, 0.9262, 0.6183], ["O", 0.694, 0.5875, 0.9631], ["O", 0.7734, 0.547, 0.6661], ["O", 0.617, 0.8488, 0.5261], ["O", 0.0889, 0.3141, 0.6792], ["Tb", 0.0131, 0.0307, 0.9297], ["Tb", 0.778, 0.7821, 0.8162], ["Tb", 0.7925, 0.028, 0.7493], ["O", 0.6131, 0.1356, 0.8651], ["O", 0.2118, 0.9719, 0.8151], ["Tb", 0.2752, 0.3986, 0.667], ["O", 0.1388, 0.1204, 0.9769], ["N", 0.2187, 0.5295, 0.9407], ["O", 0.5614, 0.6375, 0.7184], ["Tb", 0.2254, 0.1853, 0.823], ["O", 0.6464, 0.3669, 0.9086], ["O", 0.6042, 0.8542, 0.9342], ["Tb", 0.9057, 0.0388, 0.5624], ["Tb", 0.5064, 0.2917, 0.486], ["Tb", 0.0408, 0.9134, 0.7815], ["O", 0.3472, 0.6109, 0.78], ["Tb", 0.9819, 0.288, 0.4968], ["Tb", 0.059, 0.5601, 0.5435], ["Tb", 0.0169, 0.3869, 0.8504], ["O", 0.3808, 0.8651, 0.7364], ["O", 0.8622, 0.1315, 0.9054], ["O", 0.856, 0.8369, 0.7556], ["N", 0.7055, 0.0767, 0.5724], ["Tb", 0.4993, 0.7223, 0.4991], ["Tb", 0.2581, 0.9652, 0.692], ["Tb", 0.2386, 0.2546, 0.9253], ["Tb", 0.7136, 0.5011, 0.8595], ["N", 0.3569, 0.8558, 0.4732], ["Tb", 0.5249, 0.4977, 0.943], ["N", 0.2768, 0.7353, 0.8774], ["O", 0.0219, 0.0674, 0.6144], ["O", 0.4478, 0.6841, 0.9482], ["N", 0.6642, 0.6421, 0.4616]]}, "definitions": "The barrier for holes is the channel's valence edge less the insulator's, and that for electrons is the insulator's conduction edge less the channel's. By our own rule, the glass's valence edge passes over one filled level for every 20 anions, which in oxides usually puts it 0.2 to 0.7 eV under the highest, and with nitrogen can put it further. Its conduction edge passes over up to as many empty levels that are spread over fewer than ten atoms.", "run_times": ["r²SCAN and HSE06 on the channel's crystal in our DFT code (8 atoms): 46 s on 16 vCPUs (Intel Xeon).", "melt, quench and vibrations of the glass with PET-MAD, 6 runs (99 atoms): 1,347 to 2,157 s each on 4 vCPUs (AMD EPYC).", "r²SCAN relaxation of the glass in our DFT code, 6 runs (99 atoms): 124 to 620 s each on 16 vCPUs (AMD EPYC, Intel Xeon).", "levels of the glass in our DFT code, once with HSE06 and twice with dielectric-dependent PBE0, 6 runs (99 atoms): 419 to 729 s each on 16 vCPUs (Intel Xeon).", "melt and quench of the insulator on the channel with PET-MAD, 10 runs (223 atoms): 815 to 1,514 s each on 16 vCPUs (AMD EPYC).", "r²SCAN relaxation of the stack in our DFT code, 10 runs (223 atoms): 268 to 580 s each on 16 vCPUs (AMD EPYC, Intel Xeon)."]}